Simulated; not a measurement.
{"formula": "TiNiIr2", "space_group": "P4/mmm", "property": "relaxed structure and formation energy", "method": {"name": "r²SCAN", "program": "dft", "known_error": "On alloys and other crystals with few anions or none in our tests, it missed measured formation enthalpies by 0.05 eV per atom and volumes by 1.5% on average. Its competing phases and elements may have used one too. Put on one zero, their energies agreed within 0.13 meV per atom in nine of ten, but about one magnetic run in fifty ended in another state."}, "notes": ["A learned potential took the relaxation's first steps, and DFT finished it. No distortion of lower symmetry was looked for, except any that an order of spins or orbitals brings, so the crystal may be unstable against one.", "The values with spin–orbit coupling rest on a further run, with no atom moved. All the others leave it out.", "The hull is built from a list of measured and predicted phases of these elements, in the same method. Most of those were relaxed by a learned potential and then loosely by DFT, which in a few left the potential's cell as it was.", "In our tests the cohesive energies of 22 transition metals missed by 0.4 eV per atom on average, and a compound carries its elements' errors in proportion.", "The states at the Fermi level are averaged over about 0.1 eV.", "The formation energy is relative to ω-Ti (lower in r²SCAN than its usual form), ferromagnetic fcc Ni and fcc Ir.", "Our list of phases has no other structure of this formula, so none was compared."], "structure": {"cell": {"a": 3.843, "c": 3.625}, "sites": [["Ti", "1a", 0, 0, 0], ["Ni", "1c", 0.5, 0.5, 0], ["Ir", "2e", 0, 0.5, 0.5]], "relaxed_in": "r²SCAN", "before_relaxation": {"source": "a calculated one from the Alexandria database", "space_group": "P4/mmm", "cell": {"a": 3.863, "c": 3.676}, "sites": [["Ti", "1a", 0, 0, 0], ["Ni", "1c", 0.5, 0.5, 0], ["Ir", "2e", 0, 0.5, 0.5]]}}, "values": {"formation_energy_eV_per_atom": -0.683, "energy_above_hull_meV_per_atom": 4, "cohesive_energy_eV_per_atom": 6.58, "band_gap_eV": 0.0, "states_at_fermi_level_per_eV_per_atom": 0.54, "unenhanced_sommerfeld_coefficient_mJ_per_K2_per_mol_of_atoms": 1.26, "density_g_per_cm3": 15.23, "volume_Å3_per_atom": 13.38, "magnetic_order": "none", "formation_energy_with_spin_orbit_eV_per_atom": -0.685, "band_gap_with_spin_orbit_eV": 0.0, "states_at_fermi_level_with_spin_orbit_per_eV_per_atom": 0.53, "dimensions_of_bonding": 3, "is_polar": false, "nearest_neighbours_Å": {"Ni–Ir": 2.64, "Ti–Ir": 2.64}, "neighbours": {"Ti": "8 Ir at 2.64 Å and 4 Ni at 2.72 Å [cuboctahedron]", "Ni": "8 Ir at 2.64 Å and 4 Ti at 2.72 Å [cuboctahedron]", "Ir": "4 Ti at 2.64 Å, 4 Ni at 2.64 Å and 4 Ir at 2.72 Å [cuboctahedron]"}, "shortest_distances_of_other_pairs_Å": {"Ti–Ti": 3.62, "Ni–Ni": 3.62}, "lowest_mixture_of_other_formulas": [{"formula": "Ti5Ni4Ir11", "space_group": "P4/mmm", "share_of_atoms": 0.833, "formation_energy_eV_per_atom": -0.707, "structure_is_from": "our own calculations"}, {"formula": "TiNi2Ir", "space_group": "P4/mmm", "share_of_atoms": 0.167, "formation_energy_eV_per_atom": -0.587, "structure_is_from": "Alexandria"}], "energy_above_that_mixture_meV_per_atom": 4}, "notes_on_the_results": {"notes": ["The relaxed crystal is itself among the listed phases, one from Alexandria.", "No lower state came from starting with parallel or opposed spins."]}, "run_times": {"relaxation_and_ground_state": ["The learned potential PET-OMat, first guess at the structure, which DFT may not use (4 atoms): 9 s on 4 vCPUs (AMD EPYC).", "r²SCAN single point, 12 runs: from 6 s (4 atoms, 784 k-points, light settings) to 30 s (8 atoms, 432 k-points, spin-polarised, light settings) on 4 vCPUs, summing to 2.4 min.", "r²SCAN relaxation (4 atoms, 686 k-points, 5 steps): 12 s on 4 vCPUs (AMD EPYC).", "r²SCAN relaxation (4 atoms, 3,744 k-points, 4 steps): 10 s on 16 vCPUs (AMD EPYC).", "r²SCAN single point with band energies (4 atoms, 784 k-points, bands at 356 k-points): 8 s on 4 vCPUs (AMD EPYC).", "r²SCAN single point with density of states (4 atoms, 2,662 k-points): 9 s on 4 vCPUs (AMD EPYC).", "r²SCAN+SOC single point with density of states (4 atoms, 2,662 k-points): 17 s on 16 vCPUs (AMD EPYC).", "Together these used 19 vCPU-minutes."]}}